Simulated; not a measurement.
{"formula": "Tl2Ag2F7", "space_group": "Cmmm", "property": "plasma frequency and Fermi velocity", "method": {"name": "r²SCAN", "program": "The DFT code and BoltzTraP2 26.3.1", "known_error": "In our tests on 28 metals, its plasma frequencies missed the measured ones by 13% in the median and were mostly too high, most of all in the magnets Fe and FeSn, at 1.7 and 2.6 times the measured."}, "notes": ["BoltzTraP2 interpolated the bands from 320 irreducible k-points. The sums over the Fermi surface are at 300 K, without spin–orbit coupling. The plasma frequency is Drude's, unscreened. All electrons are taken to have one mean free path λ, which isn't calculated. Correlations that make electrons heavier are left out."], "caution": "The crystal's structure or ground state is in some doubt; see the notes after the results.", "structure": {"cell": {"a": 7.337, "b": 8.215, "c": 5.562}, "sites": [["Tl", "4i", 0, 0.2753, 0], ["Ag", "4h", 0.2169, 0, 0.5], ["F", "2a", 0, 0, 0], ["F", "4l", 0, 0.5, 0.239], ["F", "8m", 0.25, 0.25, 0.2493]], "relaxed_in": "r²SCAN", "starting_structure": "a calculated one from the Alexandria database"}, "values": {"plasma_frequency_eV": 2.59, "rms_fermi_velocity_1e5_m_per_s": 6.1, "resistivity_times_mean_free_path_1e-16_ohm_m2": 45.1, "lowest_plasma_frequency_eV": 1.41, "highest_plasma_frequency_eV": 3.18, "resistivity_times_mean_free_path_along_best_axis_1e-16_ohm_m2": 30.7, "resistivity_times_mean_free_path_along_worst_axis_1e-16_ohm_m2": 152}, "ground_state": {"method": "r²SCAN", "program": "dft", "energy_above_hull_meV_per_atom": 75, "magnetic_order": "none"}, "notes_on_the_results": {"notes": ["The plasma frequency is 3.18 eV along b, 2.83 along a and 1.41 along c, with a root mean square of 2.59. On their own k-mesh, these sums have 0.11 states per eV and atom at the Fermi level.", "The resistivity times λ is 30.7 × 10⁻¹⁶ Ω m² along b, 36.5 along a and 152 along c, with a harmonic mean of 45.1.", "The remaining notes are on the crystal's structure and ground state.", "The crystal's relaxation began in space group C2/m with 11 atoms in the primitive cell, and ended within 0.03 Å of the higher symmetry of space group Cmmm.", "In our runs, under 1% of the halogen-rich crystals that began from a measured structure were metals without moments. So the real crystal may distort, split its valences or take moments, and have a gap, though HSE06 seldom opened one in such a metal's own structure."]}, "run_times": {"this_property": ["r²SCAN single point with band energies, 3 runs (11 atoms, 288 k-points): from 12 s (bands at 141 k-points) to 19 s (bands at 320 k-points) on 16 vCPUs (Intel Xeon), summing to 50 s.", "BoltzTraP2, band interpolation and Boltzmann transport, 2 runs (11 atoms, 2 bands): 5 s (320 irreducible k-points) and 6 s (141 irreducible k-points) on 4 vCPUs (AMD EPYC).", "Together these used 14 vCPU-minutes."]}}